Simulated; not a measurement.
{"formula": "Cu3GaAl2Se6", "space_group": "C2", "property": "point defect", "of": {"defect": "Al vacancy", "site": ["Al", "2a", 0, 0.5005, 0]}, "method": {"name": "HSE06 supercell at one k-point, with the atoms held where r²SCAN left them after a search in PBEsol, and corrected for its size", "program": "VASP 6.6.1, with our DFT code for the band gap and the permittivities, and pydefect 0.10.1 for the correction", "known_error": "This sort of defect wasn't checked systematically, but donors' levels deeper than 0.1 eV were 0.3 eV from measured ones on average, and anion vacancies' 0.5 eV."}, "notes": ["At a charge of −1 or above, the vacancy's holes can bond the anions around it in many ways. So further starting structures brought those anions together, or moved one towards the empty site. The most promising new structures, if any, were also relaxed in r²SCAN, and count where it finds them clearly lower. A still lower one isn't ruled out.", "Each charge's spin was chosen at a k-point that splits degenerate levels, and in PBEsol unless another came close there, so a higher one may be the true one.", "The remaining notes are on the crystal's structure and ground state.", "r²SCAN puts Cu's and Ag's filled d levels too high, so such a compound's gap is typically 0.6 to 1.1 eV too narrow, and can close."], "caution": "Some of these results are doubtful; see the notes after them.", "values": {"host_band_gap_eV": 1.91, "stable_charges": [0, -1, -2, -3], "further_charges_may_be_stable": true, "transition_levels": [{"charges": "0/-1", "above_valence_band_eV": null, "below_conduction_band_eV": null}, {"charges": "-1/-2", "above_valence_band_eV": null, "below_conduction_band_eV": null}, {"charges": "-2/-3", "above_valence_band_eV": null, "below_conduction_band_eV": null}]}, "structure": {"cell": {"a": 7.919, "b": 11.061, "c": 12.521, "beta": 108.43}, "sites": [["Cu", "2a", 0, 0, 0], ["Cu", "2b", 0, 0.2517, 0.5], ["Cu", "4c", 0.1665, 0.5008, 0.3336], ["Cu", "4c", 0.1666, 0.75, 0.8328], ["Ga", "4c", 0.1668, 0.2505, 0.8337], ["Al", "2a", 0, 0.5005, 0], ["Al", "2b", 0, 0.7507, 0.5], ["Al", "4c", 0.1669, 1.0006, 0.3334], ["Se", "4c", 0.0822, 0.6245, 0.1665], ["Se", "4c", 0.0814, 0.8758, 0.6656], ["Se", "4c", 0.0834, 0.3765, 0.6662], ["Se", "4c", 0.0845, 0.1244, 0.1669], ["Se", "4c", 0.25, 0.3762, 0.0013], ["Se", "4c", 0.2495, 0.626, 0.5011]], "relaxed_in": "r²SCAN", "starting_structure": "a guess, made by putting other elements into another crystal's structure, and relaxing or resizing it with learned potentials"}, "ground_state": {"method": "r²SCAN", "program": "our DFT code", "energy_above_hull_meV_per_atom": 1, "magnetic_order": "none"}, "notes_on_the_results": {"notes": ["Charges from +1 to −3 were calculated, in a supercell of 72 atoms whose images lie 11.1 Å apart. There, at one mean-value k-point, away from Γ, VASP relaxed 31 defect structures with PBEsol, and then, with r²SCAN, the best at each charge that the defect held. A relaxation stops, often at its first step in the second functional, once it is predicted to gain under 4 meV more in the first or 8 meV in the second, and that gain is counted. One that runs out of steps may have up to 50 meV left. The size correction (after Kumagai and Oba) uses a static permittivity of 9.6 to 10.1 by axis. Of three sites it is on the one that is lowest at a charge of −3, by 0.03 and 0.08 eV in PBEsol. Its other charges were started only there, and on another site its levels may differ.", "VASP then ran HSE06 on five of the defect's structures and on the perfect cell, with the atoms held. Those are the states that were stable in r²SCAN or might become so, and the hybrid hasn't tested any other charge. The valence-band top is the perfect cell's highest level, moved by r²SCAN's step from its k-point to the true top, and the gap of 1.9 eV is HSE06's by our DFT code.", "A carrier is widely spread in the hybrid. In so small a cell its exchange with itself and the size correction then make its level too deep, so that isn't settled. In our tests such acceptors came out 0.15 to 0.35 eV deeper than measured.", "A charge of +1 isn't counted, since its last carriers are probably the band's own, which only so small a cell holds near the defect.", "As the Fermi level rises through the gap, the defect's charge seems to go from +1 to 0, then −1, then −2, then −3. (+1/0) isn't settled, and came out 0.01 eV above the valence-band top and 1.90 eV below the conduction-band bottom. (0/−1) isn't settled, and came out 0.27 eV above the valence-band top and 1.64 eV below the conduction-band bottom. (−1/−2) isn't settled, and came out 0.76 eV above the valence-band top and 1.16 eV below the conduction-band bottom. (−2/−3) isn't settled, and came out 1.10 eV above the valence-band top and 0.81 eV below the conduction-band bottom.", "Counting from the valence-band top, the study from r²SCAN's energies, in the same gap, has (0/−1) at 0.12 eV; (−1/−2) at 0.47 eV; (−2/−3) at 0.85 eV. Not all of that study's levels are settled.", "At a charge of −3, its 4 nearest Se (at first 2.41 Å away) move about 0.15 Å inwards. At a charge of −2, with one unpaired electron and 37% of the atoms' spin on one Se and two Cu, its 4 nearest Se (at first 2.41 Å away) move about 0.15 Å inwards. At a charge of −1, with two unpaired electrons and 53% of the atoms' spin on four Se and three Cu, its 4 nearest Se (at first 2.41 Å away) move about 0.1 Å inwards. At a charge of 0, with one unpaired electron and 51% of the atoms' spin on two Se and three Cu, its 4 nearest Se (at first 2.41 Å away) move about 0.1 Å inwards. At a charge of +1, with two unpaired electrons and 60% of the atoms' spin on three Se and three Cu, its 4 nearest Se (at first 2.41 Å away) move about 0.1 Å inwards.", "At a charge of +1 and 0 a carrier has a wide orbital, which in so small a cell gains up to 0.08 eV too much by exchange with itself, so it may be bound that much less.", "The study in r²SCAN has these doubts, which the hybrid hasn't tested. With the Fermi level at the valence-band top, Ga on Al's site and a distant vacancy of Ga together cost 0.5 eV less, so there this vacancy may turn into such a pair.", "In r²SCAN another spin lay about as low at a charge of 0 and −1. The hybrid wasn't run with that spin, so such a charge may be more stable than it seems here."]}, "run_times": {"this_property": ["Our DFT code, r²SCAN single point (24 atoms, 24 k-points): 23 s on 4 vCPUs (AMD EPYC).", "Our DFT code, HSE06 single point with band energies (24 atoms, 45 k-points, bands at 1 k-point): 8.0 min on 32 vCPUs (AMD EPYC).", "Our DFT code, r²SCAN single point with band energies (24 atoms, 45 k-points, bands at 4 k-points): 18 s on 16 vCPUs (AMD EPYC).", "Our DFT code, r²SCAN DFPT Γ-point phonons, permittivity and Born charges with their ground state (24 atoms, 45 k-points, 192-point k-mesh for the density and further k-points of its own for the field's response): 12 min on 16 vCPUs (AMD EPYC).", "pydefect, finite-size charge corrections, 37 runs: 2 to 3 s each on 4 vCPUs, summing to 92 s.", "Its runs, timed or not, include those on the perfect crystal, and the semilocal search for the defect's structures."]}}